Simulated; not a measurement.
{"formula": "Ca3Ir2Ge2", "space_group": "Pbcm", "property": "plasma frequency and Fermi velocity", "method": {"name": "r²SCAN", "program": "The DFT code and BoltzTraP2 26.3.1", "known_error": "In our tests on 28 metals, its plasma frequencies missed the measured ones by 13% in the median and were mostly too high, most of all in the magnets Fe and FeSn, at 1.7 and 2.6 times the measured."}, "notes": ["BoltzTraP2 interpolated the bands from 8230 irreducible k-points. The sums over the Fermi surface are at 300 K, without spin–orbit coupling. The plasma frequency is Drude's, unscreened. All electrons are taken to have one mean free path λ, which isn't calculated. Correlations that make electrons heavier are left out."], "values": {"plasma_frequency_eV": 1.94, "rms_fermi_velocity_1e5_m_per_s": 3.07, "resistivity_times_mean_free_path_1e-16_ohm_m2": 43.5, "lowest_plasma_frequency_eV": 1.16, "highest_plasma_frequency_eV": 2.4, "resistivity_times_mean_free_path_along_best_axis_1e-16_ohm_m2": 31.4, "resistivity_times_mean_free_path_along_worst_axis_1e-16_ohm_m2": 94.8}, "structure": {"cell": {"a": 5.739, "b": 7.787, "c": 13.497}, "sites": [["Ca", "4d", 0.1295, 0.2331, 0.25], ["Ca", "8e", 0.3616, 0.6093, 0.5988], ["Ir", "8e", 0.1395, 0.5259, 0.0914], ["Ge", "4c", 0.0982, 0.25, 0], ["Ge", "4d", 0.349, 0.5806, 0.25]], "relaxed_in": "r²SCAN", "starting_structure": "a calculated one from the Alexandria database"}, "ground_state": {"method": "r²SCAN", "program": "dft", "energy_above_hull_meV_per_atom": 0, "magnetic_order": "none"}, "notes_on_the_results": {"notes": ["The plasma frequency is 2.40 eV along b, 2.06 along c and 1.16 along a, with a root mean square of 1.94. On their own k-mesh, these sums have 0.33 states per eV and atom at the Fermi level.", "The resistivity times λ is 31.4 × 10⁻¹⁶ Ω m² along b, 37.7 along c and 94.8 along a, with a harmonic mean of 43.5."]}, "run_times": {"this_property": ["r²SCAN single point with band energies, 28 runs (28 atoms, 105 k-points): from 22 s (bands at 72 k-points) to 7.1 min (bands at 320 k-points) on 16 vCPUs, summing to 80 min.", "BoltzTraP2, band interpolation and Boltzmann transport, 6 runs (28 atoms, 8 bands): from 2 s (30 irreducible k-points) to 50 s (3,008 irreducible k-points) on 4 vCPUs (AMD EPYC), summing to 68 s.", "BoltzTraP2, band interpolation and Boltzmann transport (28 atoms, 8 bands, 8,230 irreducible k-points): 4.5 min on 32 vCPUs (AMD EPYC).", "Together these used 24 vCPU-hours."]}}